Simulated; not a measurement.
{"formula": "K2Si4O9", "space_group": "P6_3/m", "property": "relaxed structure and ground state", "method": {"name": "LAK", "program": "VASP 6.6.1", "in_general": "The crystal is relaxed with density functional theory in VASP, a plane-wave PAW code, using LAK, a meta-GGA functional, with spin. DFT starts from a learned potential's guess (PET-MAD or PET-OMat) where that lies near the starting structure, and from the starting structure too where the guess goes far. A few collinear magnetic orders are tried wherever a moment survives, and the relaxation keeps the starting symmetry unless such an order lowers it. All this is at 0 K, for perfectly ordered crystals, without zero-point energy, spin–orbit coupling, a Hubbard U or long-range dispersion forces. VASP gives the energies, forces and stresses, and our own optimiser moves the atoms and the cell, with the stress corrected for the finite cutoff."}, "structure": {"cell": {"a": 6.614, "c": 9.527}, "sites": [["K", "4f", "1/3", "2/3", 0.058], ["Si", "2b", 0, 0, 0], ["Si", "6h", 0.3656, 0.1308, 0.25], ["O", "6h", 0.4905, 0.4172, 0.25], ["O", "12i", 0.0217, 0.7894, 0.6062]], "relaxed_in": "LAK", "starting_structure": "a measured one from the Crystallography Open Database", "before_relaxation": {"space_group": "P6_3/m", "cell": {"a": 6.612, "c": 9.51}, "sites": [["K", "4f", "1/3", "2/3", 0.0578], ["Si", "2b", 0, 0, 0], ["Si", "6h", 0.3653, 0.1319, 0.25], ["O", "6h", 0.4915, 0.4181, 0.25], ["O", "12i", 0.023, 0.7909, 0.6061]]}}, "values": {"volume_Å3_per_atom": 12.03, "density_g_per_cm3": 3.08, "formation_energy_eV_per_atom": -2.843, "band_gap_eV": 5.64, "least_direct_gap_eV": 5.95, "magnetic_order": "none"}, "measured": ["Measured at an unlisted temperature: a = 6.612 Å and c = 9.510 Å (Swanson and Prewitt, American Mineralogist 68, 581, 1983; COD 9000877). That crystal was made under high pressure. The relaxed volume is 0.2% larger. In the measured cell, the relaxed fractional coordinates put every atom within 0.01 Å of its measured place."], "notes_on_the_results": {"notes": ["Relaxed K₂Si₄O₉: space group P6_3/m, 30 atoms in the primitive cell, 12.03 Å³ per atom, 3.08 g/cm³", "Neighbours: K has 12 O at 2.78 to 3.30 Å. Si1 has 6 O at 1.78 Å [SiO₆ octahedron]. Si2 has 4 O (2 at 1.59, 1 at 1.65 and 1 at 1.66 Å) [SiO₄ tetrahedron, angles 104 to 119°]. O1 has 2 Si at 1.65 and 1.66 Å (134° apart) and 4 K (2 at 2.98 and 2 at 3.30 Å). O2 has 2 Si at 1.59 and 1.78 Å (142° apart) and 2 K at 2.78 and 3.00 Å. The shortest Si–Si distance is 3.05 Å, K–Si 3.42 Å and K–K 3.66 Å.", "Formation energy: −2.843 eV per atom, from bcc K (space group Im-3m), Si (space group Fd-3m) and O₂ molecules.", "Magnetism: no moments survive from a start with parallel spins.", "Band gap (LAK): 5.64 eV, indirect, from M to Γ. The least direct gap is 5.95 eV, at Γ."]}, "run_times": {"this_calculation": ["The learned potential PET-MAD, first guess at the structure, which DFT may not use (30 atoms): 11 s on 4 vCPUs (AMD EPYC).", "VASP, LAK single point (30 atoms, 18 k-points, spin-polarised, light settings): 6.6 min on 4 vCPUs (Intel Xeon).", "VASP, LAK single point (30 atoms, 100 k-points): 2.9 min on 16 vCPUs (AMD EPYC).", "The learned potential PET-OMat, finite-difference Hessian to precondition DFT's relaxation (30 atoms): 12 s on 4 vCPUs (Intel Xeon).", "VASP, LAK relaxation (30 atoms, 18 k-points, 3 steps): 4.4 min on 16 vCPUs (AMD EPYC).", "VASP, LAK single point with band energies (30 atoms, 48 k-points, bands at 84 k-points): 12 min on 16 vCPUs (AMD EPYC).", "Together these used 5.7 vCPU-hours."]}}